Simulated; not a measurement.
{"formula": "Na3NpF8", "space_group": "I4/mmm", "property": "relaxed structure and formation energy", "method": {"name": "r²SCAN+U (U = 1 eV on Np)", "program": "dft", "known_error": "On 18 oxides and halides of Np and Pu in our tests, each left out of the fit of its elements' energies, it missed measured formation enthalpies by 0.04 eV per atom on average, but, partly against estimated enthalpies, it put some halides 0.05 to 0.27 too low."}, "notes": ["A learned potential took the relaxation's first steps, and DFT finished it. No distortion of lower symmetry was looked for, except any that an order of spins or orbitals brings, so the crystal may be unstable against one.", "The values with spin–orbit coupling rest on a further run, with no atom moved and the spins started along c. All the others leave it out.", "The hull is built from a list of measured and predicted phases of these elements, in the same method. Most of those were relaxed by a learned potential and then loosely by DFT, which in a few left the potential's cell as it was.", "The energies of the metals with a U, and of O₂, F₂ and Cl₂, each have a shift that is fitted to measured formation enthalpies.", "In our tests on halides, partly against estimated enthalpies, the method favoured trivalent Np too much, by up to 0.25 eV per atom, which bears on the energy above the hull.", "A label such as Na1 counts that element's sites, in the structure's order.", "The formation energy is relative to bcc Na, Np's fitted energy and F₂'s fitted energy.", "Our list of phases has no other structure of this formula, so none was compared.", "The moments on neptunium are the spins alone, without the orbital moment, which opposes the spin and is usually as large or larger. The real moments on neptunium, and their order, may be quite different, or they may vanish.", "Neptunium has no stable isotope, so this crystal is radioactive.", "The formation energy isn't corrected for spin–orbit coupling.", "In our tests on NpO₂ and PuO₂, the gap in r²SCAN+U was 0.9 to 1.4 eV too narrow (against the measured gaps in McCleskey et al., J. Appl. Phys. 113, 013515, 2013).", "r²SCAN+U can choose the wrong magnetic order, or give one to a crystal that really has none."], "caution": "Some of these results are doubtful; see the notes after them.", "values": {"formation_energy_eV_per_atom": -3.322, "energy_above_hull_meV_per_atom": 0, "band_gap_eV": 1.57, "gap_is_direct": false, "least_direct_gap_eV": 1.62, "density_g_per_cm3": 4.86, "volume_Å3_per_atom": 13.03, "magnetic_order": "ferromagnetic", "kind_of_order_is_decided_in_this_method": false, "net_moment_μB_per_formula_unit": 2.0, "band_gap_with_spin_orbit_eV": 1.52, "dimensions_of_bonding": 3, "is_polar": false, "nearest_neighbours_Å": {"Np–F": 2.18, "Na–F": 2.39}, "neighbours": {"Na1": "8 F at 2.39 Å [NaF₈ cube]", "Na2": "8 F at 2.39 Å [NaF₈ cube]", "Np": "8 F at 2.18 Å [NpF₈ cube]", "F": "1 Np at 2.18 Å and 3 Na at 2.39 Å"}, "shortest_distances_of_other_pairs_Å": {"Na–Na": 3.81, "Na–Np": 3.81}, "lowest_mixture_of_other_formulas": [{"formula": "NaNpF6", "space_group": "Fm-3m", "share_of_atoms": 0.667, "formation_energy_eV_per_atom": -3.426, "structure_is_by_analogy": true}, {"formula": "NaF", "space_group": "Fm-3m", "share_of_atoms": 0.333, "formation_energy_eV_per_atom": -2.962, "structure_is_from": "the Materials Project"}], "energy_above_that_mixture_meV_per_atom": -51}, "measured": ["Measured: formation enthalpy -3714 kJ/mol, or -3.2078 eV/atom (298.15 K, derived from reaction data).", "Measured: formation enthalpy -3714 kJ/mol (298.15 K, derived from reaction data)."], "structure": {"cell": {"a": 5.398, "c": 10.734}, "sites": [["Na", "2a", 0, 0, 0], ["Na", "4d", 0, 0.5, 0.25], ["Np", "2b", 0, 0, 0.5], ["F", "16m", 0.234, 0.234, 0.3831]], "relaxed_in": "r²SCAN+U (U = 1 eV on Np)", "before_relaxation": {"source": "a calculated one, made by putting other elements into a structure from the Materials Project or the Crystallography Open Database and relaxing it with the learned potential PET-OMat", "space_group": "I4/mmm", "cell": {"a": 5.496, "c": 10.963}, "sites": [["Na", "2a", 0, 0, 0], ["Na", "4d", 0, 0.5, 0.25], ["Np", "2b", 0, 0, 0.5], ["F", "16m", 0.231, 0.231, 0.384]]}}, "notes_on_the_results": {"notes": ["Another state ties with parallel spins, which are shown by convention.", "The lowest orders that were compared lie within 1 meV per magnetic atom of each other, so in this method the crystal would order only below about 10 K, if at all, unless other pairs of spins couple more strongly.", "Through its 8 F, each Na shares edges with 8 Na and 4 Np. Through its 8 F, Np shares edges with 12 Na.", "The relaxed crystal is itself among the listed phases, one built by analogy with a form of Na₃UF₈.", "The magnetic order is undecided, since the lowest states are too close to rank with confidence.", "The gap depends on the order: in r²SCAN+U and on the same k-points, another state, with opposed spins and no net moment, has a gap that is 0.09 eV wider.", "Occupations of the f shells' natural orbitals, out of 1 for each spin, with U = 1 eV on Np: Np, majority 0.99 × 2, 0.19, 0.15 × 2, 0.11, 0.10 and minority 0.19, 0.12 × 2, 0.10, 0.07, 0.05 × 2. These 5f orbitals are found without spin–orbit coupling, which would mix them, so the real states are combinations of them.", "The electrons with a U may settle in several states, and this is the lowest that a search found in this cell.", "The band gap is indirect, from the zone-boundary point k = (0.5, 0, 0.5) to Γ. Both edges of the gap belong to the majority spin. The least direct gap within one spin lies at a point near k = (0.38, 0, 0). Here k is in the reciprocal axes of the conventional cell."]}, "run_times": {"relaxation_and_ground_state": ["r²SCAN+U single point, 14 runs: from 6 s (12 atoms, 32 k-points, spin-polarised, light settings) to 60 s (24 atoms, 54 k-points, spin-polarised, light settings) on 4 vCPUs, summing to 5.8 min.", "r²SCAN+U single point, 2 runs (spin-polarised): 14 s (12 atoms, 75 k-points) and 26 s (24 atoms, 64 k-points, light settings) on 16 vCPUs.", "r²SCAN+U search for the lowest filling of the orbitals, 2 runs (12 atoms, 16 k-points, spin-polarised, light settings): 4 to 29 s each on 4 vCPUs.", "r²SCAN+U relaxation (12 atoms, 75 k-points, spin-polarised, 6 steps): 38 s on 4 vCPUs (Intel Xeon 6975P-C).", "r²SCAN+U single point with band energies, 3 runs (12 atoms, spin-polarised): from 17 s (36 k-points, bands at 9 k-points) to 33 s (256 k-points, bands at 58 k-points) on 4 vCPUs, summing to 81 s.", "r²SCAN+U+SOC single point with band energies (12 atoms, 36 k-points, bands at 9 k-points): 41 s on 4 vCPUs (AMD EPYC 9R45).", "Together these used 47 vCPU-minutes."]}}